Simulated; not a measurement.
{"formula": "Na2TiGeO5", "space_group": "P4/nmm", "property": "large polarons", "method": {"name": "r²SCAN, by Fröhlich's model and Feynman's solution of it, from the band masses, the Born charges and the vibrations at Γ", "program": "dft", "known_error": "In our tests on six simple semiconductors and halides, the electrons' coupling lay within 20% of the value that follows from measurements in five (listed by Devreese, arXiv:cond-mat/0004497) and was half of it in CuCl (whose measured phonon we took from memory), and holes, edges of d or f bands and compounds of Pb, Bi or Po weren't tested."}, "notes": ["Masses are in electron masses, at the polar phonons' energy from each band edge, and α is the Fröhlich coupling. The model leaves out short-range forces, which can trap a carrier whatever its α.", "The remaining notes are on the crystal's structure and ground state.", "In a wide-gap oxide of Ti, V, Nb, Ta, Mo or W, the gap in r²SCAN is typically 0 to 15% below the measured edge of absorption, by our tests."], "values": {"electron_frohlich_coupling": 6.93, "electron_polaron_binding_meV": null, "electron_polaron_mass_m_e": null, "hole_frohlich_coupling": 6.6, "hole_polaron_binding_meV": null, "hole_polaron_mass_m_e": null, "mean_longitudinal_polar_phonon_meV": 58}, "structure": {"origin_choice": 2, "cell": {"a": 6.643, "c": 5.139}, "sites": [["Na", "4d", 0, 0, 0], ["Ti", "2c", 0.25, 0.25, 0.4272], ["Ge", "2b", 0.75, 0.25, 0.5], ["O", "2c", 0.25, 0.25, 0.7591], ["O", "8i", 0.25, 0.534, 0.3047]], "relaxed_in": "r²SCAN", "starting_structure": "a measured one from the Crystallography Open Database"}, "ground_state": {"method": "r²SCAN", "program": "dft", "energy_above_hull_meV_per_atom": 0, "magnetic_order": "none"}, "notes_on_the_results": {"notes": ["ε∞ is 3.16 and ε₀ is 10.7, and 1/ε∞ − 1/ε₀, as a mean over directions, is 0.220. The longitudinal polar modes that screen most lie between 19 and 112 meV. One mean stands for them only roughly.", "Electrons, at M: the conductivity mass is 3.3, and α uses ⟨√m⟩² = 3.7, over 2 bands. Summed over the polar modes, α is 6.93, and with a mean phonon of 57 meV the length √(ħ/2mω) is 4.2 Å. The polaron is bound by 458 meV, and its mass is 100. With the band's anisotropy, the coupling is taken to add to the polaron's mass as α = 7.95 would in a round band. The bands' mixing, which is left out, would make the polaron heavier. By direction and band, the masses run from about 2.0 to 12 or more, so one mass stands for them only roughly. The polaron's binding and mass count as no value, since so strongly coupled a carrier may well trap itself and hop, which a large polaron's model doesn't describe.", "Holes, at Z: the conductivity mass is 2.7, and α uses ⟨√m⟩² = 3.4. Summed over the polar modes, α is 6.60, and with a mean phonon of 57 meV the length √(ħ/2mω) is 4.5 Å. The polaron is bound by 426 meV, and its mass is 120. With the band's anisotropy, the coupling is taken to add to the polaron's mass as α = 8.51 would in a round band. By direction and band, the masses run from about 1.8 to 24 or more, so one mass stands for them only roughly. The polaron's binding and mass count as no value, since so strongly coupled a carrier may well trap itself and hop, which a large polaron's model doesn't describe."]}, "run_times": {"this_property": ["r²SCAN DFPT Γ-point phonons, permittivity and Born charges with their ground state (18 atoms, 48 k-points, further k-points of its own for the field's response): 1.7 min on 4 vCPUs (Intel Xeon).", "r²SCAN single point with band energies, 2 runs (18 atoms, 48 k-points, bands at 49 k-points): 10 to 18 s each on 4 vCPUs (Intel Xeon).", "Together these used 8.6 vCPU-minutes."]}}